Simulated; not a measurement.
{"formula": "K2MgHgF6", "space_group": "Fm-3m", "property": "relaxed structure and formation energy", "method": {"name": "r²SCAN", "program": "dft", "known_error": "On oxides and halides in our tests, it missed measured formation enthalpies by 0.07 eV per atom and volumes by 1% on average. Its competing phases and elements may have used any of our builds. Put on one zero, their energies agreed within 0.13 meV per atom in nine of ten, but about one magnetic run in fifty ended in another state."}, "notes": ["A learned potential took the relaxation's first steps, and DFT finished it. No distortion of lower symmetry was looked for, except any that an order of spins or orbitals brings, so the crystal may be unstable against one.", "The values with spin–orbit coupling rest on a further run, with no atom moved. All the others leave it out.", "The hull is built from a list of measured and predicted phases of these elements, in the same method. Most of those were relaxed by a learned potential and then loosely by DFT, which in a few left the potential's cell as it was.", "The formation energy is relative to bcc K, hcp Mg, solid Hg and F₂ molecules.", "Our list of phases has no other structure of this formula, so none was compared.", "The gap of a halide in r²SCAN is typically 25 to 35% too narrow, by our tests.", "With spin–orbit coupling a gap in r²SCAN is usually too narrow, so it needn't be nearer the real one than the gap without."], "structure": {"cell": {"a": 8.477}, "sites": [["K", "8c", 0.25, 0.25, 0.25], ["Mg", "4a", 0, 0, 0], ["Hg", "4b", 0.5, 0.5, 0.5], ["F", "24e", 0.2323, 0, 0]], "relaxed_in": "r²SCAN", "before_relaxation": {"source": "a calculated one from the Alexandria database", "space_group": "Fm-3m", "cell": {"a": 8.629}, "sites": [["K", "8c", 0.25, 0.25, 0.25], ["Mg", "4a", 0, 0, 0], ["Hg", "4b", 0.5, 0.5, 0.5], ["F", "24e", 0.2322, 0, 0]]}}, "values": {"formation_energy_eV_per_atom": -2.848, "energy_above_hull_meV_per_atom": 29, "cohesive_energy_eV_per_atom": 3.76, "band_gap_eV": 3.78, "gap_is_direct": true, "least_direct_gap_eV": 3.78, "density_g_per_cm3": 4.55, "volume_Å3_per_atom": 15.23, "magnetic_order": "none", "formation_energy_with_spin_orbit_eV_per_atom": -2.842, "band_gap_with_spin_orbit_eV": 3.66, "least_direct_gap_with_spin_orbit_eV": 3.66, "dimensions_of_bonding": 3, "is_polar": false, "nearest_neighbours_Å": {"Mg–F": 1.97, "Hg–F": 2.27, "K–F": 3.0}, "neighbours": {"K": "12 F at 3.00 Å [KF₁₂ cuboctahedron]", "Mg": "6 F at 1.97 Å [MgF₆ octahedron]", "Hg": "6 F at 2.27 Å [HgF₆ octahedron]", "F": "1 Mg at 1.97 Å, 1 Hg at 2.27 Å and 4 K at 3.00 Å"}, "shortest_distances_of_other_pairs_Å": {"K–Mg": 3.67, "K–Hg": 3.67}, "lowest_mixture_of_other_formulas": [{"formula": "KHgF3", "space_group": "Pmma", "share_of_atoms": 0.5, "formation_energy_eV_per_atom": -2.177, "structure_is_from": "Alexandria"}, {"formula": "KMgF3", "space_group": "Pm-3m", "share_of_atoms": 0.5, "formation_energy_eV_per_atom": -3.577, "structure_is_from": "the Materials Project"}], "energy_above_that_mixture_meV_per_atom": 29}, "notes_on_the_results": {"notes": ["Through its 6 F, Mg shares corners with 6 Hg. Through its 6 F, Hg shares corners with 6 Mg. That count leaves out K.", "No moments survive from a start with parallel spins.", "The band gap is direct, at Γ."]}, "run_times": {"relaxation_and_ground_state": ["The learned potential PET-MAD, first guess at the structure, which DFT may not use (10 atoms): 13 s on 4 vCPUs (AMD EPYC).", "r²SCAN single point, 3 runs (10 atoms): from 6 s (4×4×4 k-mesh) to 9 s (7×7×7 k-mesh) on 4 vCPUs (Intel Xeon), summing to 23 s.", "r²SCAN relaxation (10 atoms, 4×4×4 k-mesh, 5 steps): 11 s on 4 vCPUs (Intel Xeon).", "r²SCAN single point with band energies, 2 runs (10 atoms, 4×4×4 k-mesh): 7 s (bands at 2 k-points) and 9 s (bands at 32 k-points) on 4 vCPUs (Intel Xeon).", "r²SCAN+SOC single point with band energies (10 atoms, 4×4×4 k-mesh, bands at 8 k-points): 12 s on 4 vCPUs (Intel Xeon).", "r²SCAN+SOC single point with band energies (10 atoms, 4×4×4 k-mesh, with a search for the band edges over many further k-points): 5 s on 16 vCPUs (Intel Xeon).", "Together these used 6.3 vCPU-minutes."]}}